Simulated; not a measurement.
{"formula": "Al2TiO5", "space_group": "Cmcm", "property": "quasiparticle band gap", "method": {"name": "G₀W₀ from r²SCAN with the DFT code's correction for the incomplete basis, without phonons or spin–orbit coupling", "program": "The DFT code, with the basis correction from", "known_error": "In our tests on 28 compounds of Ti, V or Cr, G₀W₀ from r²SCAN with the basis correction and the self-energy's diagonal alone missed 9 measured band gaps by 0.3 eV on average (by 6% in the median) and by 0.9 at worst, and was too wide in 7 and too narrow in 2. It lay from 0.27 eV below to 2.61 eV above the 19 measured optical gaps, which excitons can lower, and differed from them by 32% in the median. Spin–orbit coupling was included in 24 of those tests."}, "notes": ["Excitons absorb light below this gap: by some tens of meV in a covalent semiconductor, by up to several tenths of an eV in an oxide, and by 1 to 4 eV where molecular ions or separate groups, such as NO₂⁻ or VO₄³⁻, hold them.", "Coordinates of k are in the reciprocal axes of the conventional cell."], "structure": {"cell": {"a": 3.592, "b": 9.347, "c": 9.671}, "sites": [["Al", "8f", 0, 0.1405, 0.0557], ["Ti", "4c", 0, 0.8159, 0.25], ["O", "4c", 0, 0.2359, 0.25], ["O", "8f", 0, 0.0445, 0.617], ["O", "8f", 0, 0.3125, 0.5665]], "relaxed_in": "r²SCAN", "starting_structure": "a calculated one from the Materials Project"}, "values": {"band_gap_eV": 5.51, "gap_type": "indirect", "valence_top_at": "Γ", "conduction_bottom_at": "zone-boundary point k = (0, 1, 0)", "least_direct_gap_eV": 5.74, "least_direct_gap_at": "Γ", "numerical_error_eV": 0.25, "quasiparticle_weight_at_valence_top": 0.78, "quasiparticle_weight_at_conduction_bottom": 0.75, "gap_between_the_same_states_in_r²SCAN_eV": 3.47, "gap_between_the_same_states_with_bare_exchange_eV": 16.5}, "ground_state": {"method": "r²SCAN", "program": "dft", "energy_above_hull_meV_per_atom": 23, "band_gap_eV": 3.47, "magnetic_order": "none"}, "notes_on_the_results": {"notes": ["On 48 k-points, with the screening and the empty bands cut off at 100 eV, G₀W₀'s gap is an unconverged 5.54 eV between the final edge states. Extrapolating the mesh, from 32 and 48 points, changes that by −0.01 eV. The DFT code's own correction for the incomplete basis, taken from two further runs on that finer mesh, one without it and one with it and with the program's own choice of bands and screening cutoff, changes it by −0.02 eV. The numerical error is about ±0.25 eV, mostly from the basis. The basis's share of that error isn't measured for this crystal, but is taken as 40% of the correction, and at least 0.25 eV.", "The compact d levels of Ti converge very slowly with the basis in GW, so where they form a band edge, the gap rests on the DFT code's correction for that basis, and may be off by a few tenths of an eV. Its accuracy isn't established for Ti, where the error may be larger.", "As is usual, this G₀W₀ takes only the self-energy's diagonal, and linearises the quasiparticle equation. The weights Z are from the runs without the basis correction.", "The DFT code gives the quasiparticle levels and their correction for the basis, and our own scripts extrapolate them in k-points and interpolate them onto a denser mesh of k-points."]}, "run_times": {"this_property": ["G₀W₀@r²SCAN quasiparticle energies with their ground state (16 atoms, 32 k-points, 417 bands, 100 eV screening cutoff): 41 s on 4 vCPUs (Intel Xeon).", "G₀W₀@r²SCAN quasiparticle energies with their ground state (16 atoms, 48 k-points, 417 bands, 100 eV screening cutoff): 21 s on 16 vCPUs (AMD EPYC).", "r²SCAN single point with band energies (16 atoms, 80 k-points, bands at 17 k-points): 20 s on 4 vCPUs (Intel Xeon).", "G₀W₀@r²SCAN quasiparticle energies without the basis correction, with their ground state (16 atoms, 48 k-points, 417 bands, 100 eV screening cutoff): 2.9 min on 4 vCPUs (Intel Xeon).", "G₀W₀@r²SCAN quasiparticle energies with the basis correction, with their ground state (16 atoms, 48 k-points, 287 bands, 100 eV screening cutoff): 2.4 min on 4 vCPUs (Intel Xeon).", "Together these used 31 vCPU-minutes."]}}